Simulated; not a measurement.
{"formula": "KBaB5O9", "space_group": "P2_1/c", "property": "the gap in a hybrid that is tuned to an exact condition in this crystal", "method": {"name": "an optimally tuned hybrid, starting from the crystal as relaxed in r²SCAN", "program": "Our DFT code; Quantum ESPRESSO 7.5 and the patched development version 8.0dev_s227 for the tuning; Wannier90 4.0.3", "run_in": "an optimally tuned hybrid with spin–orbit coupling", "in_general": "It is a PBE-based variant of Wing et al.'s hybrid (arXiv:2012.03278). Exact exchange has a share 1/ε∞ at long range. At short range it is tuned until removing an electron from a valence Wannier function costs its level's depth. Elements beyond Ni bring spin–orbit coupling. On 16 simple solids' measured cells, ours missed measured gaps by 0.13 eV on average, 0.4 at worst, allowing for omitted zero-point motion. Quantum ESPRESSO gives the energies, Wannier90 the function, pydefect the images' term and our DFT code the bands. Our own scripts find the share and the function's level and spread, and take spin–orbit coupling and off-mesh edges from a simpler hybrid.", "caveats": ["With r²SCAN's permittivity in place of a hybrid's, this version's gaps lay 0.1 eV under the published method's on average in 16 solids, and 0.3 eV under at most."]}, "notes": ["The crystal as relaxed in r²SCAN was calculated, with no atom moved, in a hybrid based on PBE whose share of exact exchange changes smoothly with the distance between electrons, from one value to another, and is half-way at 1.3 Å. That distance, set by a range parameter of 0.2 per bohr, is held fixed. Quantum ESPRESSO and Wannier90 tuned the share, and our DFT code gave the bands.", "This is the gap of a rigid lattice. Zero-point motion narrows MgO's by 0.5 eV and LiF's by 1.2 (Miglio et al., arXiv:2011.12765; Engel et al., arXiv:2205.04265)."], "structure": {"cell": {"a": 6.69, "b": 14.509, "c": 8.482, "beta": 104.49}, "sites": [["K", "4e", 0.0335, 0.0856, 0.3411], ["Ba", "4e", 0.4079, 0.7273, 0.4442], ["B", "4e", 0.0457, 0.1537, 0.8599], ["B", "4e", 0.0847, 0.2443, 0.6185], ["B", "4e", 0.2968, 0.5617, 0.729], ["B", "4e", 0.3313, 0.1155, 0.7288], ["B", "4e", 0.42, 0.548, 0.1739], ["O", "4e", 0.0078, 0.1848, 0.0156], ["O", "4e", 0.0147, 0.7305, 0.7604], ["O", "4e", 0.0912, 0.5744, 0.6964], ["O", "4e", 0.2456, 0.1891, 0.6038], ["O", "4e", 0.2595, 0.1299, 0.8733], ["O", "4e", 0.2828, 0.0256, 0.6529], ["O", "4e", 0.361, 0.6356, 0.1486], ["O", "4e", 0.3691, 0.0264, 0.2698], ["O", "4e", 0.4372, 0.6313, 0.7273]], "relaxed_in": "r²SCAN", "starting_structure": "a measured one from the Crystallography Open Database"}, "values": {"band_gap_by_the_optimally_tuned_hybrid_in_eV": 8.81, "excess_of_the_least_direct_gap_over_the_band_gap_by_the_optimally_tuned_hybrid_in_eV": 0.02, "tuned_share_of_exact_exchange_at_short_range_in_%": 36, "spread_of_the_Wannier_function_that_it's_tuned_on_in_Å²": 1.01}, "notes_on_the_results": {"notes": ["At long range the share is 39.7%, the inverse of the electronic permittivity, which by perturbation theory in r²SCAN is 2.52, the mean of the principal values 2.40, 2.56 and 2.59.", "The share at short range was tuned on a Wannier function of the topmost isolated valence bands (30 per formula unit). Of the functions nearest to O, which make up 99% of the levels near the valence top, it had the highest mean level in a first trial. Its centre is at O, and its spread is 1.01 Å².", "In exact theory, taking an electron out of the highest filled level costs just that level's depth. A solid's bands are too spread out to show whether a hybrid obeys this, so it is asked of the function. In a cell of 128 atoms, with 0.67 eV added for the hole's periodic images, taking the electron out cost within 0.01 eV of the depth at a share of 36%, and 0.16 eV less than the depth at a share of 40%. A straight line through those gives the tuned share, 36.0%. An error of a tenth in the images' term would move that by 1.6 points.", "Band gap in the tuned hybrid, with spin–orbit coupling: 8.81 eV, indirect, from the zone-boundary point k = (0, 0.5, 0) to Γ. At their nearest, the two edges' k-points lie 0.22 Å⁻¹ apart. The least direct gap is 8.83 eV, at Γ. Without the coupling the band gap is the same. The change that the coupling makes was found on a coarser k-mesh. Here k is in the reciprocal axes of the conventional cell."]}, "run_times": {"this_calculation": ["Our DFT code, r²SCAN DFPT permittivity and Born charges with their ground state (64 atoms, 12 k-points, further k-points of its own for the field's response): 2.2 min on 16 vCPUs (AMD EPYC).", "pydefect, image-charge correction: 1 s on 4 vCPUs (AMD EPYC).", "Our DFT code, PBE-based global hybrid single point with band energies, 2 runs (64 atoms): 3.8 min (6 k-points, bands at 7 k-points) and 4.2 min (8 k-points, bands at 5 k-points) on 32 vCPUs (AMD EPYC).", "Our DFT code, range-separated hybrid single point, 2 runs (64 atoms): 2.9 min (6 k-points) and 6.6 min (8 k-points) on 32 vCPUs (AMD EPYC).", "Our DFT code, r²SCAN+SOC single point with band energies (64 atoms, 12 k-points, with a search for the band edges over many further k-points): 2.1 min on 16 vCPUs (Intel Xeon).", "Our DFT code, PBE-based global hybrid+SOC single point with band energies (64 atoms, 6 k-points, bands at 2 k-points): 17 min on 32 vCPUs (AMD EPYC)."]}}